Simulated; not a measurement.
{"formula": "Ga2SeS2", "space_group": "Cc", "property": "electric field gradients and quadrupole couplings", "method": {"name": "r²SCAN", "program": "dft", "known_error": "In our tests on 74 crystals, 83 quadrupole couplings of various elements lay typically 10% from the measured ones, and within 25% four times in five, though small ones can be far off."}, "notes": ["The gradients are for atoms at rest. Vzz is the tensor's principal value of largest size. A coupling is the size of eQVzz/h, for the isotope's tabulated quadrupole moment Q (Stone, IAEA, INDC(NDS)-0833, 2021). A site's number counts its element's sites in the structure's order.", "The remaining notes are on the crystal's structure and ground state.", "The gap in r²SCAN is typically 20 to 30% too narrow, by our tests."], "structure": {"cell": {"a": 11.507, "b": 6.464, "c": 7.209, "beta": 120.71}, "sites": [["Ga", "4a", 0, 0.0683, 0], ["Ga", "4a", 0.1542, 0.4038, 0.4856], ["Se", "4a", 0.3587, 0.3903, 0.1086], ["S", "4a", 0.0302, 0.4137, 0.1095], ["S", "4a", 0.1968, 0.0879, 0.6202]], "relaxed_in": "r²SCAN", "starting_structure": "a calculated one from the Open Quantum Materials Database"}, "values": {"sites": {"Ga1": {"Vzz_1e21_V_per_m2": -5.82, "asymmetry": 0.25, "Vzz_axis": "towards a neighbouring S", "isotope": "69Ga", "quadrupole_coupling_size_MHz": 24.1, "highest_NQR_line_MHz": 12.2}, "Ga2": {"Vzz_1e21_V_per_m2": -5.96, "asymmetry": 0.41, "Vzz_axis": "towards a neighbouring S", "isotope": "69Ga", "quadrupole_coupling_size_MHz": 24.6, "highest_NQR_line_MHz": 12.7}, "Se": {"Vzz_1e21_V_per_m2": -18.0, "asymmetry": 0.23}, "S1": {"Vzz_1e21_V_per_m2": -10.7, "asymmetry": 0.09, "isotope": "33S", "quadrupole_coupling_size_MHz": 18.0, "highest_NQR_line_MHz": 9.03}, "S2": {"Vzz_1e21_V_per_m2": -14.5, "asymmetry": 0.59, "isotope": "33S", "quadrupole_coupling_size_MHz": 24.3, "highest_NQR_line_MHz": 12.9}}}, "ground_state": {"method": "r²SCAN", "program": "dft", "energy_above_hull_meV_per_atom": 10, "magnetic_order": "none"}, "notes_on_the_results": {"notes": ["By Löwdin's projections, Ga1's p orbital along the axis of Vzz holds 0.58 electrons, and the two across it 0.55 each on average; Ga2's p orbital along the axis of Vzz holds 0.57 electrons, and the two across it 0.54 each on average. These counts move charge from anions to cations, so they compare only between sites with like neighbours, and to about 0.03 electron. In our tests an imbalance of under 0.2 electron followed the gradient poorly.", "The remaining notes are on the crystal's structure and ground state.", "The crystal lies 10 meV per atom above another structure of this formula, one built by analogy with a form of Ga₂TeS₂, in space group I4_1md."]}, "run_times": {"this_property": ["r²SCAN single point with electric field gradients (10 atoms, 180 k-points): 19 s on 4 vCPUs (AMD EPYC).", "r²SCAN single point (10 atoms, 180 k-points): 26 s on 4 vCPUs (AMD EPYC).", "Together these used 3.0 vCPU-minutes."]}}